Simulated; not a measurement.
{"formula": "C26H28CoN6O8", "space_group": "P-1", "property": "magnetic ordering temperature, exchange couplings and magnons", "method": {"name": "r²SCAN+rVV10 fit to collinear orders' energies, with a classical Monte Carlo", "program": "The DFT code and UppASD 6.0.2", "known_error": "On insulators in our tests, it came within a quarter of the measured ordering temperature for 8 of 17, and was mostly too high."}, "notes": ["These values belong to the calculated collinear order, which may well not be the real one, and another order would have others.", "The couplings are from the energies of collinear orders, with the relaxed crystal held. 14 runs were made, in cells of up to 138 atoms. The k-meshes have 12 points.", "The model leaves out anisotropy, which can hold a collinear order against a small gain.", "The Curie–Weiss temperature is much rougher than an ordering temperature, and can have the wrong sign where couplings compete.", "A coupling's neighbours are the number of such pairs that an atom of its first site has, on average.", "With the same couplings, quantum spins S would have mean-field and Curie–Weiss temperatures (S + 1)/S times as large as these classical ones.", "The remaining notes are on the crystal's structure and ground state.", "Without a U, the gap in r²SCAN+rVV10 of a compound with moments on an open d shell can be several times too narrow.", "r²SCAN+rVV10 can choose the wrong magnetic order, or give one to a crystal that really has none."], "caution": "Some of these results are doubtful; see the notes after them.", "values": {"curie_temperature_K": null, "mean_field_temperature_K": null, "curie_weiss_temperature_K": -0.087, "model_keeps_the_order": false, "magnon_bandwidth_meV": null, "mean_spins_with_what_they_induce_μB": {"Co": 3.0}, "chief_couplings": [{"pair": "Co–Co", "distance_Å": 7.02, "neighbours": 2, "J_meV": 0.0}, {"pair": "Co–Co", "distance_Å": 7.55, "neighbours": 2, "J_meV": -0.02}, {"pair": "Co–Co", "distance_Å": 8.7, "neighbours": 2, "J_meV": 0.01}]}, "structure": {"cell": {"a": 7.019, "b": 7.554, "c": 12.977, "alpha": 83.83, "beta": 76.97, "gamma": 73.21}, "sites": [["N", "2i", 0.0799, 0.7226, 0.6117], ["N", "2i", 0.1136, 0.7168, 0.9611], ["N", "2i", 0.3818, 0.2791, 0.0795], ["H", "2i", 0.0906, 0.7826, 0.8046], ["H", "2i", 0.1292, 0.4026, 0.3208], ["H", "2i", 0.1073, 0.2899, 0.575], ["H", "2i", 0.1505, 0.6256, 0.1129], ["H", "2i", 0.1771, 0.5895, 0.2839], ["H", "2i", 0.1906, 0.919, 0.1457], ["H", "2i", 0.1835, 0.9514, 0.3726], ["H", "2i", 0.2755, 0.0865, 0.083], ["H", "2i", 0.3125, 0.4786, 0.7406], ["H", "2i", 0.3638, 0.3338, 0.1508], ["H", "2i", 0.3897, 0.3482, 0.4345], ["H", "2i", 0.4562, 0.2379, 0.8714], ["H", "2i", 0.4692, 1.0091, 0.234], ["H", "2i", 0.526, 0.2002, 0.0533], ["Co", "1a", 0, 0, 0], ["C", "2i", 0.1305, 0.1206, 0.7691], ["C", "2i", 0.1556, 0.6756, 0.859], ["C", "2i", 0.1876, 0.5872, 0.0313], ["C", "2i", 0.2161, 0.7561, 0.5523], ["C", "2i", 0.2627, 0.2381, 0.5859], ["C", "2i", 0.2788, 0.5053, 0.824], ["C", "2i", 0.302, 0.1411, 0.6802], ["C", "2i", 0.3116, 0.4115, 0.003], ["C", "2i", 0.3383, 0.8997, 0.3838], ["C", "2i", 0.3591, 0.3721, 0.8961], ["C", "2i", 0.3804, 0.7957, 0.4761], ["C", "2i", 0.4202, 0.2713, 0.5074], ["C", "2i", 0.5023, 0.0694, 0.6935], ["O", "2i", 0.0471, 0.8363, 0.2494], ["O", "2i", 0.1754, 0.0636, 0.8578], ["O", "2i", 0.2407, 0.4571, 0.2915], ["O", "2i", 0.2431, 0.97, 0.0745]], "relaxed_in": "r²SCAN+rVV10", "starting_structure": "a measured one from the Crystallography Open Database"}, "ground_state": {"method": "r²SCAN+rVV10", "program": "dft", "energy_above_hull_meV_per_atom": 176, "magnetic_order": "ferromagnetic", "kind_of_order_is_decided_in_this_method": false}, "notes_on_the_results": {"notes": ["They are fitted to E = −Σ J e·e over pairs of unit vectors, so a positive J favours parallel spins. There are 4 couplings, out to 13.0 Å, which take in those of longer bonds. Of the couplings, 1 is too small to tell from none, and taken as none. The fit misses the energies by 0.00 meV per spin, where those energies span 0.05 meV per spin.", "All of one atom's couplings add up to: Co −0.02 meV.", "Cooled in UppASD, the model ends in a spiral or canted state, 0.03 meV per spin below this order. In that state the Co–Co pairs at 7.02 Å that are parallel in this order have a mean cosine of −1.00, and the Co–Co pairs at 7.55 Å that are parallel in this order have a mean cosine of −1.00.", "In a classical Monte Carlo (UppASD) the cooled state orders at 0.04 K, against 0.17 K in mean field. Since that state isn't the collinear order that was calculated, neither of its temperatures is given as a value. In one direction its order has next to no stiffness, since its layers or chains are hardly coupled or since couplings cancel, and a lone layer or chain of such spins never quite orders. So the Monte Carlo's figure is only an estimate: the temperature at which the order spreads across the finite sample that was simulated, or across one of its layers. Whether and where the real crystal orders would depend on its anisotropy and on quantum fluctuations, which are left out.", "The remaining notes are on the crystal's structure and ground state.", "Its volume ends 6% smaller than in the measured structure from which it began. The calculation leaves out thermal and zero-point expansion.", "The magnetic order is undecided, since the lowest states are too close to rank with confidence. The spins lie 7.0 Å or more apart and hardly couple, so they would be paramagnetic at all but the lowest temperatures."]}, "run_times": {"this_property": ["r²SCAN+rVV10 single point, 14 runs (138 atoms, 12 k-points, spin-polarised): 29 s to 2.3 min each on 16 vCPUs, summing to 18 min.", "UppASD, classical Heisenberg Monte Carlo temperature scan with the model's ground state (1 spin and 3 couplings per cell, supercells of some thousands of spins): 21 s on 16 vCPUs (AMD EPYC).", "Together these used 4.9 vCPU-hours."]}}